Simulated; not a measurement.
{"formula": "AgIn5Te8", "space_group": "C2", "property": "refractive index and optical absorption", "method": {"name": "r²SCAN+rVV10 by independent particles, moved to HSE06's gap, without excitons, local fields, phonons or spin–orbit coupling", "program": "dft", "known_error": "In our tests on 54 crystals with direct gaps over 1.2 eV, it missed the refractive index measured below the gap by 3% on average, while Abbe numbers were about a quarter too high, and absorption near the edge was often only half the measured."}, "notes": ["If p, d or f levels of Te form a band edge, spin–orbit coupling mixes them, which can brighten a weak or forbidden transition, though not one that parity forbids, and can shrink the spread between polarisations.", "The onsets share the error of HSE06's gap. In our tests on 80 compounds of Cu or Ag, HSE06 missed the measured gap by 0.35 eV on average, and was usually too narrow.", "The remaining notes are on the crystal's structure and ground state.", "r²SCAN+rVV10 puts Cu's and Ag's filled d levels too high, so such a compound's gap is typically 0.6 to 1.1 eV too narrow, and can close.", "With spin–orbit coupling a gap in r²SCAN+rVV10 is usually too narrow, so it needn't be nearer the real one than the gap without."], "caution": "Some of these results are doubtful; see the notes after them.", "values": {"refractive_index_at_long_wavelengths": 3.02, "electronic_permittivity": 9.14, "refractive_index_at_589_nm": 3.72, "refractive_index_at_589_nm_by_polarisation": {"nearly perpendicular to the ab plane": 3.69, "along b": 3.7, "at 5° from a": 3.77}, "birefringence_at_long_wavelengths": 0.047, "birefringence_at_589_nm": 0.088, "abbe_number": null, "onset_of_direct_absorption_at_1_per_μm_eV": 1.53, "onset_above_band_gap_eV": 0.63, "onset_of_direct_absorption_at_10_per_μm_eV": 2.07, "direct_absorption_at_589_nm_per_μm": 11, "efficiency_of_an_ideal_solar_cell_0.5_μm_thick_by_direct_absorption_percent": 21.3}, "structure": {"cell": {"a": 8.858, "b": 12.461, "c": 8.863, "beta": 90.23}, "sites": [["Ag", "2a", 0, 0, 0], ["In", "2a", 0, 0.4843, 0], ["In", "2b", 0, 0.0081, 0.5], ["In", "2b", 0, 0.4939, 0.5], ["In", "4c", 0.2369, 0.2458, 0.2454], ["Te", "4c", 0.0185, 0.6318, 0.2478], ["Te", "4c", 0.0333, 0.1346, 0.7537], ["Te", "4c", 0.2425, 0.8598, 0.0234], ["Te", "4c", 0.2445, 0.8602, 0.4747]], "relaxed_in": "r²SCAN+rVV10", "starting_structure": "a calculated one from the Materials Project"}, "ground_state": {"method": "r²SCAN+rVV10", "program": "dft", "energy_above_hull_meV_per_atom": 0, "magnetic_order": "none"}, "notes_on_the_results": {"notes": ["Every transition is moved up by 0.36 eV, which makes the least direct gap 0.90 eV, as in HSE06. That is also its band gap.", "The transition across r²SCAN+rVV10's least direct gap, at Γ, is weak: its Kane energy 2|p|²/m is 0.66 eV, as a mean over polarisations. The first transition at that point whose mean Kane energy is 1 eV or more lies 0.72 eV higher.", "Direct absorption that is under 1 per μm, but can still matter in a thick piece, begins at the least direct gap of 0.90 eV.", "Some polarisation reaches 1 per μm at 1.04 eV, and at 1.64 eV all of them do, a spread of 0.60 eV. The first polarisation lies at 15° from a and the last along b, 90° apart.", "Up to 8 eV, the mean ε₂, smoothed by 0.1 eV, has a peak of 12 at 4.4 eV.", "Light of 589 nm lies above the direct gap, so the index there is the real part of a complex one, which we haven't tested and which can change fast with the wavelength. The mean index doesn't rise from 656 nm to 486, where it is 3.63 and 3.58, so it has no Abbe number.", "Sunlight (AM1.5G) offers 52.1 mA/cm² above the band gap of 0.90 eV, of which a film 500 nm thick on a mirror, with no reflection at its front, absorbs 38.4. With only the radiative loss of a perfect absorber with that gap, a film's efficiency would be 21.3%.", "Spin–orbit coupling, which is left out, narrows the least direct gap by 0.19 eV, and may move the onsets by as much."]}, "run_times": {"this_property": ["HSE06 single point with band energies (14 atoms, 45 k-points, bands at 5 k-points): 48 s on 32 vCPUs (AMD EPYC).", "HSE06 single point (14 atoms, 45 k-points): 38 s on 32 vCPUs (AMD EPYC).", "r²SCAN+rVV10 single point with independent-particle optics (14 atoms, 64 k-points, 190 bands, k·p interpolation between the k-points): 56 s on 16 vCPUs (AMD EPYC).", "r²SCAN+rVV10 single point with independent-particle optics (14 atoms, 64 k-points, 1 k-point for the optics, 24 empty bands): 36 s on 16 vCPUs (AMD EPYC).", "Together these used 70 vCPU-minutes."]}}